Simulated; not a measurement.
{"material": "amorphous Pr₀.₇Ga₀.₃O₁.₅ on Ge", "family": "amorphous insulators on silicon, germanium and other cubic channels", "design": {"channel": "Ge", "host": "Pr", "guest": "Ga", "share": 0.3, "nitrogen": 0}, "what": "one cell of amorphous Pr₀.₇Ga₀.₃O₁.₅", "formula": "Ga12Pr28O60", "method": "Quenched from the melt with the learned potential PET-MAD, which also gave the vibrations, and relaxed with its cell in r²SCAN (our DFT code). The gap with vibrations is from one snapshot, so its difference from the gap at rest is noisy. A gap is at Γ. It passes over one filled level for every 20 anions, and up to as many empty ones that are spread over fewer than ten atoms. The optical permittivity is from r²SCAN in VASP.", "check_against_measurements": {"summary": "This method failed its check, against internal photoemission from one group on 12 channels and photoemission from seven groups on silicon. Between channels, a change in the insulator's conduction edge over the channel's valence edge was 0.68 eV off (root mean square), where 0.5 was allowed and predicting no change gives 0.70. A change of insulator was 0.69 eV off for electrons, against 0.64, and 0.87 for holes, against 0.92. Without silica, both were about twice as far off as predicting no change. Against internal photoemission, the conduction edges of insulators other than silica lay 0.5 eV too low on silicon, on average, and 0.5 eV too high on germanium. Barriers for holes were 0.7 eV too high on average, and Al₂O₃'s and HfO₂'s on silicon 0.9 to 2.3 eV too high. Nine of the alloy channels weren't compared, SiGe among them. The channel's gap, which the barrier for electrons subtracts, is unchecked, as are the density, the permittivity and the bonds.", "properties": {}}, "known_limit": "Where our DFT code holds a lanthanide's 4f shell in the core, it uses pslibrary's PAW files with an added f projector. That projector was set by agreement with VASP, so a repeat in VASP isn't wholly independent.", "caveats": ["The learned potential treated Pr as La. DFT has Pr with its 4f shell in the core, so the edges leave out any 4f levels.", "By our own rule, a cell is partly crystallised if its cations' strongest Bragg peak is over half a perfect crystal's. Glassy ones have 0.15 to 0.4 of it, and some lie between.", "The hybrid's gaps of these glasses can miss those of real films by about 2 eV either way. Silica's is 9.9 eV against a measured 8.9 (Afanas'ev and Stesmans, 2000)."], "quench_ps": 14.1, "partly_crystallised": false, "density_g_cm3": 6.057, "optical_permittivity_zz": 3.898, "gap_ev": {"r2scan": 3.654, "hse06": 4.643, "dielectric_dependent_pbe0": 5.433, "dielectric_dependent_pbe0_with_vibrations": 5.299}, "cations": {"Ga": {"anions_around": 4.083, "median_bond_angstrom": 1.858}, "Pr": {"anions_around": 6.643, "median_bond_angstrom": 2.446}}, "largest_force_left_ev_angstrom": 0.046, "structure_from_learned_potential": {"lattice_angstrom": [[11.795, 0.0, 0.0], [0.0, 11.795, 0.0], [0.0, 0.0, 11.795]], "sites_fractional": [["O", 0.1376, 0.7155, 0.8508], ["Ga", 0.4186, 0.1404, 0.881], ["Pr", 0.8572, 0.1424, 0.6508], ["O", 0.2151, 0.2426, 0.4589], ["Ga", 0.5403, 0.5874, 0.6598], ["O", 0.1622, 0.1163, 0.6802], ["Pr", 0.0941, 0.3054, 0.1951], ["Ga", 0.8923, 0.787, 0.3305], ["O", 0.0947, 0.7386, 0.5751], ["Pr", 0.8783, 0.3183, 0.946], ["Pr", 0.3479, 0.8758, 0.456], ["O", 0.1922, 0.3686, 0.0189], ["O", 0.3163, 0.1607, 0.0007], ["O", 0.8708, 0.8305, 0.9422], ["O", 0.3189, 0.9436, 0.2645], ["Pr", 0.0947, 0.6082, 0.4125], ["O", 0.7223, 0.0449, 0.5459], ["O", 0.9848, 0.1962, 0.502], ["Pr", 0.5877, 0.7008, 0.3534], ["O", 0.3031, 0.6994, 0.3719], ["O", 0.2443, 0.5154, 0.5207], ["Pr", 0.6404, 0.2123, 0.1024], ["O", 0.8333, 0.9824, 0.7616], ["O", 0.761, 0.8302, 0.3993], ["O", 0.519, 0.1191, 0.2184], ["O", 0.0471, 0.8125, 0.3549], ["O", 0.8822, 0.8486, 0.1882], ["O", 0.6741, 0.3856, 0.2032], ["O", 0.7005, 0.544, 0.4015], ["Pr", 0.3221, 0.482, 0.3329], ["Pr", 0.2307, 0.6414, 0.6852], ["Pr", 0.5872, 0.3687, 0.8046], ["O", 0.3013, 0.8532, 0.6638], ["O", 0.3747, 0.0662, 0.5552], ["O", 0.6531, 0.9324, 0.1125], ["O", 0.9983, 0.41, 0.3429], ["Pr", 0.2648, 0.7586, 0.1916], ["O", 0.7879, 0.1371, 0.9827], ["Pr", 0.3761, 0.1637, 0.3621], ["Pr", 0.8009, 0.5588, 0.5644], ["O", 0.6915, 0.2242, 0.7364], ["O", 0.3015, 0.3024, 0.2167], ["O", 0.8389, 0.7162, 0.7062], ["Pr", 0.5535, 0.1108, 0.6303], ["Ga", 0.9406, 0.7711, 0.0684], ["O", 0.6933, 0.6547, 0.1637], ["Pr", 0.3122, 0.3497, 0.6104], ["Pr", 0.7856, 0.6283, 0.8825], ["Ga", 0.1267, 0.1356, 0.5244], ["O", 0.6765, 0.5389, 0.7341], ["Pr", 0.9821, 0.8486, 0.7579], ["Pr", 0.6711, 0.0248, 0.3496], ["O", 0.0269, 0.176, 0.0536], ["Pr", 0.8395, 0.5123, 0.2242], ["O", 0.941, 0.9301, 0.5772], ["O", 0.1663, 0.988, 0.4851], ["Pr", 0.1412, 0.1525, 0.8882], ["Pr", 0.0952, 0.5453, 0.0003], ["O", 0.7945, 0.3531, 0.5074], ["O", 0.6187, 0.7573, 0.9363], ["O", 0.0977, 0.7822, 0.0743], ["O", 0.4969, 0.4394, 0.6318], ["Pr", 0.7296, 0.8568, 0.6006], ["Ga", 0.6257, 0.78, 0.0936], ["O", 0.9054, 0.6342, 0.37], ["O", 0.5862, 0.9307, 0.7323], ["Ga", 0.1713, 0.8387, 0.9453], ["O", 0.5644, 0.1713, 0.4412], ["Pr", 0.6127, 0.3684, 0.4042], ["Ga", 0.948, 0.3466, 0.4762], ["Pr", 0.4405, 0.8288, 0.8193], ["Ga", 0.3303, 0.3071, 0.0613], ["Ga", 0.2805, 0.0112, 0.6698], ["Pr", 0.4419, 0.9728, 0.1144], ["O", 0.4812, 0.7622, 0.1604], ["O", 0.3455, 0.0207, 0.8126], ["O", 0.5415, 0.0843, 0.9561], ["O", 0.9154, 0.6197, 0.0594], ["Ga", 0.0325, 0.4164, 0.7361], ["O", 0.0941, 0.9638, 0.8956], ["O", 0.9894, 0.457, 0.5883], ["Pr", 0.7031, 0.9656, 0.8993], ["O", 0.9515, 0.4929, 0.8501], ["O", 0.965, 0.4064, 0.0967], ["O", 0.1747, 0.566, 0.2039], ["O", 0.6022, 0.6896, 0.5613], ["Ga", 0.0591, 0.8751, 0.497], ["O", 0.1835, 0.4507, 0.7502], ["O", 0.319, 0.8437, 0.9923], ["O", 0.4739, 0.3512, 0.0174], ["O", 0.7099, 0.4396, 0.9601], ["Pr", 0.561, 0.5132, 0.0978], ["O", 0.7862, 0.1327, 0.2234], ["O", 0.4953, 0.5276, 0.2788], ["Pr", 0.8985, 0.0372, 0.1084], ["O", 0.5337, 0.8928, 0.4135], ["O", 0.4156, 0.3452, 0.4325], ["O", 0.9922, 0.2684, 0.7865], ["O", 0.4309, 0.2426, 0.7644], ["O", 0.4251, 0.6471, 0.7471]]}, "structure_after_r2scan": {"lattice_angstrom": [[12.155, 0.024, -0.292], [0.024, 11.159, 0.062], [-0.292, 0.062, 11.613]], "sites_fractional": [["O", 0.1476, 0.6872, 0.8649], ["Ga", 0.4201, 0.1328, 0.88], ["Pr", 0.8762, 0.127, 0.6405], ["O", 0.1965, 0.2312, 0.401], ["Ga", 0.5418, 0.596, 0.6269], ["O", 0.1914, 0.1433, 0.6413], ["Pr", 0.1132, 0.298, 0.2096], ["Ga", 0.8777, 0.7697, 0.3372], ["O", 0.0793, 0.7158, 0.6059], ["Pr", 0.8492, 0.3213, 0.9038], ["Pr", 0.3723, 0.8623, 0.4583], ["O", 0.1884, 0.3525, 0.0105], ["O", 0.3241, 0.1601, 0.9956], ["O", 0.874, 0.8375, 0.9483], ["O", 0.3126, 0.9766, 0.2627], ["Pr", 0.0727, 0.576, 0.4171], ["O", 0.7208, 0.0468, 0.5498], ["O", 0.9788, 0.1673, 0.4746], ["Pr", 0.6075, 0.7153, 0.3498], ["O", 0.2547, 0.7255, 0.3566], ["O", 0.2399, 0.5164, 0.5147], ["Pr", 0.636, 0.2232, 0.0982], ["O", 0.8276, 0.9685, 0.752], ["O", 0.7631, 0.8427, 0.4041], ["O", 0.5226, 0.1277, 0.2123], ["O", 0.0239, 0.7897, 0.3903], ["O", 0.9221, 0.8493, 0.2024], ["O", 0.6649, 0.4008, 0.2155], ["O", 0.6562, 0.5724, 0.4988], ["Pr", 0.3196, 0.5116, 0.3269], ["Pr", 0.2378, 0.6286, 0.6935], ["Pr", 0.5624, 0.3984, 0.8126], ["O", 0.2979, 0.8466, 0.651], ["O", 0.3885, 0.0642, 0.5449], ["O", 0.6969, 0.9479, 0.1227], ["O", 0.9784, 0.391, 0.3261], ["Pr", 0.154, 0.8695, 0.2564], ["O", 0.7921, 0.1452, 0.9911], ["Pr", 0.384, 0.168, 0.3459], ["Pr", 0.8207, 0.5354, 0.5981], ["O", 0.6939, 0.2509, 0.7665], ["O", 0.3165, 0.3233, 0.2082], ["O", 0.8354, 0.7182, 0.7029], ["Pr", 0.566, 0.1362, 0.636], ["Ga", 0.9532, 0.7715, 0.0693], ["O", 0.7265, 0.6608, 0.1726], ["Pr", 0.3074, 0.3328, 0.5984], ["Pr", 0.7816, 0.6381, 0.8846], ["Ga", 0.126, 0.1248, 0.4927], ["O", 0.6647, 0.5627, 0.7346], ["Pr", 0.9865, 0.8355, 0.7703], ["Pr", 0.6701, 0.0452, 0.3512], ["O", 0.0678, 0.1169, 0.1062], ["Pr", 0.8443, 0.4813, 0.1948], ["O", 0.9972, 0.9606, 0.612], ["O", 0.1684, 0.9671, 0.455], ["Pr", 0.1372, 0.1485, 0.9216], ["Pr", 0.096, 0.5358, 0.0161], ["O", 0.7902, 0.3354, 0.5079], ["O", 0.636, 0.771, 0.9349], ["O", 0.1087, 0.7699, 0.0796], ["O", 0.499, 0.4333, 0.6195], ["Pr", 0.7108, 0.8519, 0.6125], ["Ga", 0.6647, 0.7921, 0.095], ["O", 0.8745, 0.6078, 0.3736], ["O", 0.5852, 0.9448, 0.7326], ["Ga", 0.1936, 0.8198, 0.9526], ["O", 0.5641, 0.1868, 0.4432], ["Pr", 0.5956, 0.3908, 0.4154], ["Ga", 0.9288, 0.3225, 0.4546], ["Pr", 0.4486, 0.8254, 0.8152], ["Ga", 0.3349, 0.3151, 0.0531], ["Ga", 0.2904, 0.0163, 0.6575], ["Pr", 0.4496, 0.9473, 0.1338], ["O", 0.5269, 0.7526, 0.1474], ["O", 0.347, 0.0125, 0.8053], ["O", 0.5407, 0.0727, 0.9619], ["O", 0.9207, 0.6131, 0.0499], ["Ga", 0.0374, 0.397, 0.724], ["O", 0.1138, 0.9475, 0.8914], ["O", 0.9982, 0.4293, 0.5662], ["Pr", 0.709, 0.9792, 0.8996], ["O", 0.9255, 0.4871, 0.7942], ["O", 0.9605, 0.3731, 0.0685], ["O", 0.1415, 0.518, 0.2203], ["O", 0.5249, 0.7467, 0.5489], ["Ga", 0.0756, 0.8594, 0.5261], ["O", 0.1835, 0.4282, 0.7406], ["O", 0.3398, 0.8336, 0.9859], ["O", 0.4693, 0.3754, 0.0086], ["O", 0.7063, 0.4534, 0.9708], ["Pr", 0.5605, 0.5393, 0.1069], ["O", 0.7781, 0.1672, 0.2392], ["O", 0.4994, 0.5477, 0.2919], ["Pr", 0.8875, 0.0535, 0.1395], ["O", 0.525, 0.9033, 0.3461], ["O", 0.4016, 0.3562, 0.4291], ["O", 0.9945, 0.246, 0.7857], ["O", 0.4352, 0.2427, 0.7617], ["O", 0.4328, 0.6304, 0.7459]]}, "run_times": ["r²SCAN and HSE06 on the channel's crystal in our DFT code (8 atoms): 44 s on 16 vCPUs (Intel Xeon).", "melt, quench and vibrations of the glass with PET-MAD, 6 runs (100 atoms): 1,234 to 2,004 s each on 4 vCPUs (AMD EPYC, Intel Xeon).", "r²SCAN relaxation of the glass in our DFT code, 6 runs (100 atoms): 270 to 1,003 s each on 16 vCPUs (AMD EPYC, Intel Xeon).", "levels of the glass in our DFT code, once with HSE06 and twice with dielectric-dependent PBE0, 6 runs (100 atoms): 258 to 734 s each on 16 vCPUs (AMD EPYC, Intel Xeon).", "melt and quench of the insulator on the channel with PET-MAD, 10 runs (229 atoms): 833 to 2,059 s each on 16 vCPUs (AMD EPYC, Intel Xeon).", "r²SCAN relaxation of the stack in our DFT code, 10 runs (229 atoms): 389 to 681 s each on 16 vCPUs (AMD EPYC, Intel Xeon)."]}